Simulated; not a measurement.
{"formula": "Cs2PaCl7", "space_group": "C2/c", "property": "Bader charges", "method": {"name": "r²SCAN+rVV10, with Bader's analysis of the density", "program": "our DFT code", "known_error": "In our tests on over 100 crystals, our DFT code's and VASP's mean charges of an element differed by 0.01 e in the median, and by about 0.3 e at most, in perchlorates, where our DFT code's match a calculation with all the electrons."}, "notes": ["Sites are numbered by element in the order of the structure's list, and are given only where an element's atoms differ by 0.05 e or more.", "A Bader charge is not an oxidation state: in a salt it's usually smaller, and in an alloy it also counts how the atoms share the space.", "Our own script averages the atoms' charges, and gives any maximum of the density on a bond between two like atoms of a non-metal or metalloid to those atoms.", "The values leave out spin–orbit coupling.", "The remaining notes are on the crystal's structure and ground state.", "Few compounds of Pa have been made, so a missing competing phase is likelier than usual.", "Where empty 5f levels set the gap, that in r²SCAN+rVV10 can be far narrower than a hybrid functional's, and we haven't tested it against measurement.", "With spin–orbit coupling a gap in r²SCAN+rVV10 is usually too narrow, so it needn't be nearer the real one than the gap without."], "caution": "The crystal's structure or ground state is in some doubt; see the notes after the results.", "values": {"mean_charges_e": {"Cs": 0.88, "Pa": 2.69, "Cl": -0.64}, "charges_of_unlike_sites_e": {"Cl1": -0.69, "Cl2": -0.63, "Cl3": -0.64, "Cl4": -0.62}, "mean_basin_volumes_Å3": {"Cs": 37.6, "Pa": 17.4, "Cl": 30.8}}, "structure": {"cell": {"a": 18.144, "b": 8.696, "c": 10.989, "beta": 134.39}, "sites": [["Cs", "8f", 0.1652, -0.0171, 0.2039], ["Pa", "4e", 0, 0.5672, 0.25], ["Cl", "4e", 0, 0.8856, 0.25], ["Cl", "8f", 0.0801, 0.3497, 0.0505], ["Cl", "8f", 0.1152, 0.3233, 0.4365], ["Cl", "8f", 0.1741, 0.3753, 0.8437]], "relaxed_in": "r²SCAN+rVV10", "starting_structure": "a calculated one from the Alexandria database"}, "ground_state": {"method": "r²SCAN+rVV10", "program": "our DFT code", "energy_above_hull_meV_per_atom": 18, "magnetic_order": "none"}, "notes_on_the_results": {"notes": ["The remaining notes are on the crystal's structure and ground state.", "The crystal's relaxation moved far from the starting structure."]}, "run_times": {"this_property": ["Our DFT code, r²SCAN+rVV10 single point with Bader charges (20 atoms, 72 k-points): 39 s on 16 vCPUs (Intel Xeon)."]}}